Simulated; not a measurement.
{"formula": "C2H12Cl4N4O2OsS2", "space_group": "P-4", "property": "band gap and magnetic moments under pressure", "method": {"name": "r²SCAN+rVV10, from cells of slightly less and more volume with the shape and atoms relaxed, at 0 K", "program": "dft", "known_error": "In our tests of r²SCAN on nine mostly stiff crystals without moments, the gap's dE/d ln V was on average 1.0 eV from the measured one and its dE/dP 7 meV per GPa, though a soft crystal's error per GPa can be many times that, and those tests say nothing of a magnet's slopes."}, "notes": ["Its molecules, chains or layers are only weakly bound to one another, so the modulus, and any slope per GPa, is rough.", "The slopes leave out spin–orbit coupling, which can change them.", "The remaining notes are on the crystal's structure and ground state.", "Without a U, the gap in r²SCAN+rVV10 of a compound with moments on an open d shell can be several times too narrow.", "The magnetic orders were compared without spin–orbit coupling, which is strong on Os, and can change which is lowest.", "r²SCAN+rVV10 can choose the wrong magnetic order, or give one to a crystal that really has none."], "caution": "Some of these results are doubtful; see the notes after them.", "structure": {"cell": {"a": 8.356, "c": 9.19}, "sites": [["Os", "2g", 0, 0.5, 0.173], ["C", "4h", 0.0431, 0.3167, 0.8478], ["O", "4h", 0.2856, 0.4425, 0.5434], ["N", "4h", 0.0288, 0.7553, 0.7377], ["N", "4h", 0.178, 0.3945, 0.83], ["H", "4h", 0.0248, 0.2362, 0.6393], ["H", "4h", 0.1377, 0.8065, 0.7502], ["H", "4h", 0.1984, 0.4235, 0.4758], ["H", "4h", 0.2286, 0.4074, 0.7283], ["H", "4h", 0.2383, 0.4334, 0.9188], ["H", "4h", 0.3709, 0.6272, 0.4882], ["S", "4h", 0.0474, 0.7065, 0.0186], ["Cl", "4h", 0.0333, 0.698, 0.367], ["Cl", "4h", 0.2759, 0.4439, 0.1822]], "relaxed_in": "r²SCAN+rVV10", "starting_structure": "a calculated one from the Materials Cloud three-dimensional crystals database, as copied in the data set Massive Atomic Diversity"}, "values": {"gap_slope_with_pressure_meV_per_GPa": -43.0, "gap_slope_with_log_volume_eV": 0.78, "least_direct_gap_slope_with_log_volume_eV": 0.68, "log_moment_slope_with_log_volume": 0.22, "hydrostatic_bulk_modulus_GPa": 18.2}, "ground_state": {"method": "r²SCAN+rVV10", "program": "dft", "energy_above_hull_meV_per_atom": 126, "band_gap_eV": 1.08, "band_gap_with_spin_orbit_eV": 1.02, "magnetic_order": "antiferromagnetic"}, "notes_on_the_results": {"notes": ["With 2% less and more volume (steps of 0.02 in ln V), and the shape and atoms relaxed, in the same magnetic order, the pressure changes by +0.39 and −0.34 GPa, which is a bulk modulus of 18.2 GPa. Each 1% of volume changes a by 0.42% and c by 0.17%.", "The r²SCAN+rVV10 gap changes by −16 meV when squeezed and by +15 meV when stretched, so dE/d ln V is 0.78 eV and dE/dP is −43.0 meV per GPa.", "The least direct gap changes by −14 meV when squeezed and by +13 meV when stretched, so its dE/d ln V is 0.68 eV and its dE/dP is −37.3 meV per GPa.", "The integral of the spin density's size, which is 0.08 μB per atom, changes by −0.46% when squeezed and by +0.41% when stretched, so d ln m/d ln V is 0.22.", "A slope of under 1 eV in the volume is within the method's error, so even its sign is unsure."]}, "run_times": {"this_property": ["r²SCAN+rVV10 relaxation in a fixed cell, 5 runs (54 atoms, 64 k-points, spin-polarised): from 2.8 min (5 steps) to 5.6 min (8 steps) on 16 vCPUs (Intel Xeon), summing to 20 min.", "r²SCAN+rVV10 single point with band energies, 3 runs (54 atoms, 64 k-points, bands at 39 k-points, spin-polarised): 63 s to 2.1 min each on 16 vCPUs, summing to 4.4 min.", "Together these used 6.5 vCPU-hours."]}}